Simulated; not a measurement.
{"material": "A free film of polar orthorhombic (Pca2₁) ZrO2 with (010) faces, 6 layers of cations thick, at its crystal's own lattice, with 1 × (H2O taken up) on each face of the cell", "series": ["A free film of polar orthorhombic (Pca2₁) ZrO2 with (010) faces, 6 layers of cations thick, at its crystal's own lattice, with both faces ended alike. What changes is the ending.", "A free film of a compound in the phase polar orthorhombic (Pca2₁) with (010) faces, 6 layers of cations thick, at its crystal's own lattice, with 1 × (H2O taken up) on each face of the cell. What changes is the compound.", "A free film of ZrO2 with faces that come from the fluorite cube's {100}, 6 layers of cations thick, at its crystal's own lattice, with 1 × (H2O taken up) on each face of the cell. What changes is the phase and its face.", "A free film of polar orthorhombic (Pca2₁) ZrO2 with (010) faces, 6 layers of cations thick, at its crystal's own lattice, with n × (H2O taken up) on each face of the cell. What changes is the number n."], "method": "Plane-wave PAW DFT in VASP 6.6.1, with static nuclei and a 600 eV cutoff, on a neutral periodic film of Zr12O26H4 with 14 Å of vacuum and a dipole correction. It was cut from the crystal's r²SCAN+rVV10 structure (indexed on a cell of 5.273, 5.062 and 5.085 Å at 90.0°, 90.0° and 90.0°), with a face of 5.085 × 5.273 Å at 90.0°. Energies are on a 2×2 k-mesh that is shifted off Γ. Levels are on a 2×2 one with Γ, which can miss a band's edge, and so are HSE06's energies, as differences from r²SCAN+rVV10's. One-shot HSE06 is HSE06's energy and levels on r²SCAN+rVV10's orbitals, without self-consistency. There is no vibrational energy, substrate or electrode. The learned potential PET-MAD, with an electrostatic term of ours, relaxed 453 arrangements of a face on 1 cut of the crystal, with the inside held, and then 48 whole films. It also relaxed 1 start made from the forms that like films take at another thickness or strain, in a smaller cell or in a like compound. With steps from PET-MAD, r²SCAN+rVV10 relaxed 4 structures, and this is the lowest that keeps the phase. The others ended +0.02, +0.03 and +0.05 eV from it. No larger cell was searched, and no other phase unless this film or a like one fell into it. Every atom was free, with no symmetry. The other functionals' values are single points on that structure and on its crystal's. By our own marks, a film keeps its phase if at most a twentieth of its middle layers' bonds break, as few are new, and as vectors they lie within 0.35 Å of the crystal's on average. A bond that moves by over 1.2 Å counts as broken.", "known_errors": ["r²SCAN+rVV10's adsorption energies of water, with no vibrations, against 10 heats measured on oxides' powders: 39% off on average (our mark is 25%), and 10 are too large in size; the changes between them are 59% off (mark 50%), and 26 of 33 go the right way. This missed our marks.", "r²SCAN+rVV10's adsorption energies of water and ammonia, with no vibrations, against 6 from thermal desorption off single faces of TiO2 and MgO: 24% off on average (our mark is 25%), and 5 are too large in size; the changes between them are 40% off (mark 50%), and 6 of 6 go the right way. This met our marks.", "r²SCAN+rVV10's surface energies with water, against 7 measured on powders: 62% off on average (our mark is 25%), and 0 are too large in size; the changes between them are 92% off (mark 50%), and 13 of 17 go the right way. This missed our marks.", "The crystals' ionisation energies in HSE06, one-shot or self-consistent, against 9 from photoemission on oxides and GaN: 7% off on average (our mark is 10%), and 3 are too large in size; the changes between them are 71% off (mark 50%), and 24 of 27 go the right way. This missed our marks.", "A search with twice the effort, from another seed, found a lower form, by over 0.02 J/m², in 3 of 34 films with an ending or moved ions that keep their phase. The largest gain was 0.09 J/m², or 8% of their mean surface energy.", "The records give the forms so found, but a film with no such start may have missed as much.", "With hydrogen on the faces, the levels depend on which of several nearly tied arrangements is lowest. In 33 of our first 94 watered films with several forms, those within 0.1 eV of each other differed by over 0.5 eV in the vacuum's step, and by up to 1.9 eV, or 30% of an ionisation energy.", "In PBEsol, Quantum ESPRESSO's energies for each area differ from VASP's by 1.1% on average, in 82 of our bare films.", "On average over the 319 of our bare ZrO2 films that had both, one-shot HSE06 differs from self-consistent HSE06 by 0.2% in the energy for each area, +0.05 eV (+0.6%) in the ionisation energy and +0.12 eV (+2.4%) in the gap."], "doubts": ["Some of these results are doubtful; see the notes after them."], "thickness_at_the_crystal's_density_nm": 1.52, "r²SCAN+rVV10_phase": "Of the 40 bonds that its middle has as cut, it has broken 0, and it has made 0 new. As vectors they lie 0.05 Å from the crystal's. The coordination there is 6.8. So it keeps its phase.", "energies": {"about": "The film's energy over that of its crystal and the gases, for the area of its two faces, so it's their mean. The cell takes up 2 H2O, as free molecules at 0 K.", "surface_energy_J_per_m2": {"r²SCAN+rVV10": 0.937, "r²SCAN": 0.788, "PBEsol": 0.675, "LDA": 0.656, "one-shot HSE06": 0.754, "HSE06": 0.75, "spread_as_percent_of_the_main_value": 30}, "the_compound's_usual_phase": "monoclinic (P2₁/c)", "the_film's_energy_over_that_phase's_crystal_and_the_gases_meV_per_cation": {"r²SCAN+rVV10": 296.0, "r²SCAN": 269.8, "PBEsol": 240.5, "LDA": 223.1, "one-shot HSE06": 272.8, "HSE06": 271.9}, "its_own_crystal's_part_of_that_meV_per_cation": {"r²SCAN+rVV10": 34.8, "r²SCAN": 50.0, "PBEsol": 52.3, "LDA": 40.1, "one-shot HSE06": 62.4, "HSE06": 62.7}, "coverage": "3.73 × (H2O taken up) per nm²", "energy_of_the_change_from_the_bare_film_eV": {"for": "each (H2O taken up)", "r²SCAN+rVV10": -1.935, "r²SCAN": -1.797, "PBEsol": -1.731, "LDA": -2.13, "one-shot HSE06": -1.663, "HSE06": -1.665, "methods_agree_on_the_sign": "yes"}}, "r²SCAN+rVV10_stress": {"about": "The film's stress beyond its crystal's, as the mean of its two faces. It's positive where a face would shrink, and x is along the cell's first axis.", "surface_stress_N_per_m": {"xx": -2.59, "yy": 0.9, "xy": 0.0}}, "r²SCAN+rVV10_polarisation": {"cations'_mean_shift_against_the_anions_along_x_y_and_the_normal_A": {"in_the_crystal": [-0.289, 0.0, 0.0], "in_the_film's_middle": [-0.304, 0.0, 0.0]}, "about_that_shift": "The film's is the crystal's, plus the mean change in each middle cation's offset from the centre of the 8 anions that are its nearest in the unstrained crystal.", "that_shift_in_the_middle_along_the_crystal's_as_percent_of_it": 105}, "levels_eV": {"the_top's_vacuum_over_the_bottom's": {"r²SCAN+rVV10": 0.0, "r²SCAN": 0.0, "PBEsol": 0.0, "LDA": 0.0, "HSE06": 0.0}, "about_the_edges": "Against the vacuum beside each face. The film's own edges are its last filled and first empty levels, wherever in the film they lie. The crystal's edges are those of the bulk, placed by the mean potential at the middle layers' cations, so they leave out surface states and confinement.", "the_film's_own_edges": {"r²SCAN+rVV10": {"top": {"ionisation_energy": 6.85, "electron_affinity": 2.47}, "bottom": {"ionisation_energy": 6.84, "electron_affinity": 2.46}, "gap": 4.38}, "one-shot HSE06": {"top": {"ionisation_energy": 7.63, "electron_affinity": 2.0}, "bottom": {"ionisation_energy": 7.63, "electron_affinity": 2.0}, "gap": 5.63}, "HSE06": {"top": {"ionisation_energy": 7.65, "electron_affinity": 2.13}, "bottom": {"ionisation_energy": 7.65, "electron_affinity": 2.13}, "gap": 5.52}}, "the_crystal's_edges": {"r²SCAN+rVV10": {"top": {"ionisation_energy": 6.91, "electron_affinity": 2.53}, "bottom": {"ionisation_energy": 6.91, "electron_affinity": 2.53}, "gap": 4.38}, "one-shot HSE06": {"top": {"ionisation_energy": 7.66, "electron_affinity": 2.05}, "bottom": {"ionisation_energy": 7.66, "electron_affinity": 2.05}, "gap": 5.61}, "HSE06": {"top": {"ionisation_energy": 7.72, "electron_affinity": 2.21}, "bottom": {"ionisation_energy": 7.71, "electron_affinity": 2.2}, "gap": 5.51}}, "change_in_the_crystal's_ionisation_energy_from_the_bare_film_as_the_faces'_mean": {"r²SCAN+rVV10": -0.74, "one-shot HSE06": -0.74, "HSE06": -0.7, "methods_agree_on_the_sign": "yes"}}, "r²SCAN+rVV10_structure": {"about": "Coordinations are Hoppe's effective ones, with their weighted bond lengths. An anion's charge is Bader's, with its hydrogens'. A face's anions are those down to 1.2 Å under its outer layer of cations.", "space_group_within_0.05_A": "P2_1", "its_cut_leaves_two_like_faces": true, "the_crystal": {"coordination": 6.8, "bond_A": 2.148, "bader_charge_e": 2.68, "anions": ["4 O on 3 cations at 2.12 Å, -1.33 e", "4 O on 4 cations at 2.19 Å, -1.35 e"]}, "layers_of_cations_from_the_top": {"coordination": [6.0, 6.8, 6.8, 6.8, 6.8, 6.0], "bond_A": [2.114, 2.149, 2.152, 2.152, 2.149, 2.115], "bader_charge_e": [2.64, 2.67, 2.68, 2.68, 2.67, 2.64]}, "spacings_between_them_A": [2.319, 2.71, 2.342, 2.71, 2.319], "their_changes_from_the_crystal's_percent": [-1.7, 0.2, -0.7, 0.2, -1.7], "each_face's_anions_and_any_foreign_ones_inside": {"top": ["1 O on 2 cations at 1.98 Å, -1.22 e", "2 O on 4 cations at 2.21 Å, -1.37 e", "1 OH on 1 cation at 2.06 Å, -0.67 e", "1 OH on 2 cations at 2.11 Å, -0.67 e"], "bottom": ["1 O on 2 cations at 1.98 Å, -1.22 e", "2 O on 4 cations at 2.21 Å, -1.37 e", "1 OH on 1 cation at 2.05 Å, -0.67 e", "1 OH on 2 cations at 2.12 Å, -0.67 e"]}, "cell_A": [[5.085, 0.0, 0.0], [0.0, 5.273, 0.0], [0.0, 0.0, 31.5]], "fractional_positions": {"H": "0.6713 0.1462 0.7772; 0.8139 0.4898 0.7441; 0.3138 0.5158 0.2560; 0.1737 0.8610 0.2228", "O": "0.7471 0.2014 0.7508; 0.8998 0.6408 0.7306; 0.4002 0.8041 0.7293; 0.4787 0.2646 0.6686; 0.9775 0.2342 0.6679; 0.9839 0.7565 0.6534; 0.4844 0.7485 0.6502; 0.1062 0.3764 0.5928; 0.6028 0.1325 0.5923; 0.1070 0.8749 0.5682; 0.6105 0.6286 0.5674; 0.9868 0.2384 0.5069; 0.4871 0.2665 0.5065; 0.9871 0.7386 0.4936; 0.4869 0.7668 0.4932; 0.1107 0.3769 0.4327; 0.6071 0.1304 0.4320; 0.1028 0.8732 0.4078; 0.6063 0.6290 0.4073; 0.9840 0.2571 0.3499; 0.4834 0.2488 0.3467; 0.4771 0.7712 0.3322; 0.9782 0.7409 0.3315; 0.8991 0.2002 0.2709; 0.3986 0.3648 0.2696; 0.2493 0.8053 0.2492", "Zr": "0.7146 0.9532 0.7008; 0.2308 0.5502 0.6930; 0.2301 0.0390 0.6234; 0.7340 0.4623 0.6231; 0.7362 0.9684 0.5373; 0.2379 0.5358 0.5371; 0.7380 0.4693 0.4629; 0.2362 0.0368 0.4628; 0.2337 0.5436 0.3770; 0.7297 0.9667 0.3767; 0.7303 0.4547 0.3071; 0.2143 0.0516 0.2994"}}, "notes_on_the_results": {"doubts": ["The bare film that its change counts from is only metastable, 0.37 J/m² over one that has left the phase, in r²SCAN+rVV10."]}, "run_times": ["a crystal's r²SCAN+rVV10 relaxation in VASP, with steps from PET-MAD, 2 runs (12 atoms): 274 to 1,361 s each on 16 vCPUs (AMD EPYC).", "a search of the faces with the learned potential PET-MAD, 5 runs (36 to 42 atoms): 148 to 364 s each on 16 vCPUs (AMD EPYC, Intel Xeon).", "a film's r²SCAN+rVV10 relaxation in VASP, with steps from PET-MAD, 9 runs (36 to 42 atoms): 322 to 1,279 s each on 16 vCPUs (AMD EPYC).", "relaxations with the learned potential PET-MAD, 9 runs (36 to 42 atoms): 21 to 85 s each on 8 vCPUs (AMD EPYC, Intel Xeon).", "a film's single points in VASP, in r²SCAN+rVV10, r²SCAN, PBEsol and the LDA, with Bader's charges by critic2, 2 runs (36 to 42 atoms): 562 to 803 s each on 16 vCPUs (AMD EPYC, Intel Xeon).", "a film's one-shot HSE06 single point in VASP, after one in r²SCAN+rVV10, 2 runs (36 to 42 atoms): 342 to 468 s each on 16 vCPUs (AMD EPYC, Intel Xeon).", "a film's HSE06 single point in VASP, after one in r²SCAN+rVV10, 2 runs (36 to 42 atoms): 1,712 to 2,447 s each on 32 vCPUs (AMD EPYC).", "a crystal's single points in VASP, in r²SCAN+rVV10, r²SCAN, PBEsol and the LDA, with Bader's charges by critic2 (12 atoms): 230 s on 8 vCPUs (AMD EPYC).", "a crystal's one-shot HSE06 single point in VASP, after one in r²SCAN+rVV10, 3 runs (12 atoms): 86 to 197 s each on 8 vCPUs (AMD EPYC).", "a crystal's HSE06 single point in VASP, after one in r²SCAN+rVV10 (12 atoms): 710 s on 16 vCPUs (Intel Xeon).", "a crystal's single points in VASP, in r²SCAN+rVV10, r²SCAN, PBEsol and the LDA, with Bader's charges by critic2, 2 runs (12 atoms): 179 to 240 s each on 16 vCPUs (AMD EPYC).", "a crystal's HSE06 single point in VASP, after one in r²SCAN+rVV10, 2 runs (12 atoms): 1,148 to 1,197 s each on 32 vCPUs (AMD EPYC).", "a molecule's r²SCAN+rVV10 relaxation in VASP, and its single points in the other functionals (3 atoms): 457 s on 16 vCPUs (AMD EPYC)."]}